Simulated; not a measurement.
{"formula": "RbPdAsS4", "space_group": "I4/mcm", "property": "relaxed structure and formation energy", "method": {"name": "r²SCAN+rVV10", "program": "dft"}, "notes": ["A learned potential took the relaxation's first steps, and DFT finished it. No distortion of lower symmetry was looked for, except any that an order of spins or orbitals brings, so the crystal may be unstable against one.", "The hull is built from a list of measured and predicted phases of these elements, in the same method. Most of those were relaxed by a learned potential and then loosely by DFT, which in a few left the potential's cell as it was.", "In our tests the cohesive energies of 22 transition metals missed by 0.4 eV per atom on average, and a compound carries its elements' errors in proportion.", "Our list of phases has no other structure of this formula, so none was compared.", "The gap in r²SCAN+rVV10 is typically 20 to 30% too narrow, by our tests."], "structure": {"cell": {"a": 8.017, "c": 12.627}, "sites": [["Rb", "4a", 0, 0, 0.25], ["Pd", "4d", 0, 0.5, 0], ["As", "4b", 0, 0.5, 0.25], ["S", "16l", 0.1426, 0.6426, 0.134]], "relaxed_in": "r²SCAN+rVV10", "before_relaxation": {"source": "a calculated one from the Open Quantum Materials Database", "space_group": "I4/mcm", "cell": {"a": 8.309, "c": 12.75}, "sites": [["Rb", "4a", 0, 0, 0.25], ["Pd", "4d", 0, 0.5, 0], ["As", "4b", 0, 0.5, 0.25], ["S", "16l", 0.1383, 0.6383, 0.1338]]}}, "values": {"formation_energy_eV_per_atom": -0.567, "energy_above_hull_meV_per_atom": 29, "cohesive_energy_eV_per_atom": 3.52, "band_gap_eV": 1.62, "gap_is_direct": false, "least_direct_gap_eV": 1.77, "density_g_per_cm3": 3.23, "volume_Å3_per_atom": 28.98, "magnetic_order": "none", "dimensions_of_bonding": 3, "is_polar": false, "nearest_neighbours_Å": {"As–S": 2.18, "Pd–S": 2.34, "Rb–S": 3.42}, "neighbours": {"Rb": "8 S at 3.42 Å", "Pd": "4 S at 2.34 Å [PdS₄ square]", "As": "4 S at 2.18 Å [AsS₄ tetrahedron, angles 96 to 117°]", "S": "1 As at 2.18 Å, 1 Pd at 2.34 Å (As–S–Pd 88°) and 2 Rb at 3.42 Å"}, "lowest_mixture_of_other_formulas": [{"formula": "RbAsS3", "space_group": "P2_1", "share_of_atoms": 0.357, "formation_energy_eV_per_atom": -0.645, "structure_is_by_analogy": true}, {"formula": "PdS2", "space_group": "Pbca", "share_of_atoms": 0.268, "formation_energy_eV_per_atom": -0.343, "structure_is_from": "the Materials Project"}, {"formula": "Rb4PdAs2S8", "space_group": "P-1", "share_of_atoms": 0.268, "formation_energy_eV_per_atom": -0.855, "structure_is_by_analogy": true}, {"formula": "PdAsS", "space_group": "P2_13", "share_of_atoms": 0.107, "formation_energy_eV_per_atom": -0.428, "structure_is_from": "the Materials Project"}], "energy_above_that_mixture_meV_per_atom": 29}, "notes_on_the_results": {"notes": ["Through its 4 S, Pd shares edges with 2 As. Through its 4 S, As shares edges with 2 Pd. That count leaves out Rb.", "The formation energy is relative to bcc Rb, fcc Pd (ferromagnetic in r²SCAN+rVV10, unlike the real metal; the moments lower that metal by about 10 meV per Pd atom), grey As and orthorhombic S₈.", "No moments survive from a start with parallel spins.", "The band gap is indirect, from the zone-boundary point k = (0, 0, 1) to the zone-boundary point k = (0.5, 0.5, 0). The least direct gap lies at the zone-boundary point k = (0.5, 0.5, 0). Here k is in the reciprocal axes of the conventional cell."], "on_the_method": {"known_error": "On compounds with a large volume per atom in our tests, it missed measured formation enthalpies by 0.06 eV per atom and volumes by 1.7% on average. Its competing phases and elements may have used any of our builds. Put on one zero, their energies agreed within 0.13 meV per atom in nine of ten, but about one magnetic run in fifty ended in another state."}}, "run_times": {"relaxation_and_ground_state": ["The learned potential PET-MAD, first guess at the structure, which DFT may not use (14 atoms): 16 s on 4 vCPUs (AMD EPYC).", "r²SCAN+rVV10 single point, 2 runs (14 atoms): 18 s (3×3×3 k-mesh, spin-polarised) and 19 s (5×5×5 k-mesh) on 4 vCPUs (Intel Xeon).", "r²SCAN+rVV10 relaxation (14 atoms, 3×3×3 k-mesh, 6 steps): 28 s on 4 vCPUs (Intel Xeon).", "r²SCAN+rVV10 single point with band energies (14 atoms, 3×3×3 k-mesh, bands at 37 k-points): 10 s on 16 vCPUs (Intel Xeon).", "r²SCAN+rVV10 single point with band energies, 2 runs (14 atoms, 3×3×3 k-mesh): 16 s (bands at 6 k-points) and 24 s (bands at 21 k-points) on 4 vCPUs (Intel Xeon).", "Together these used 11 vCPU-minutes."]}}